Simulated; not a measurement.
{"formula": "C18H30Ag6N4O18S2", "space_group": "P-1", "property": "Bader charges", "method": {"name": "r²SCAN+rVV10, with Bader's analysis of the density", "program": "our DFT code", "known_error": "In our tests on over 100 crystals, our DFT code's and VASP's mean charges of an element differed by 0.01 e in the median, and by about 0.3 e at most, in perchlorates, where our DFT code's match a calculation with all the electrons."}, "notes": ["Sites are numbered by element in the order of the structure's list, and are given only where an element's atoms differ by 0.05 e or more.", "A Bader charge is not an oxidation state: in a salt it's usually smaller, and in an alloy it also counts how the atoms share the space.", "Our own script averages the atoms' charges, and gives any maximum of the density on a bond between two like atoms of a non-metal or metalloid to those atoms.", "The remaining notes are on the crystal's structure and ground state.", "r²SCAN+rVV10 puts Cu's and Ag's filled d levels too high, so such a compound's gap is typically 0.6 to 1.1 eV too narrow, and can close."], "caution": "The crystal's structure or ground state is in some doubt; see the notes after the results.", "values": {"mean_charges_e": {"Ag": 0.61, "C": 0.42, "O": -1.29, "N": -1.1, "H": 0.32, "S": 3.38}, "charges_of_unlike_sites_e": {"Ag1": 0.64, "Ag2": 0.58, "Ag3": 0.6, "Ag4": 0.62, "C1": 0.34, "C2": -0.05, "C3": -0.05, "C4": 1.71, "C5": 1.7, "C6": -0.18, "C7": 0.02, "C8": 0.33, "C9": -0.03, "O1": -1.41, "O2": -1.4, "O3": -1.41, "O4": -1.24, "O5": -1.24, "O6": -1.24, "O7": -1.23, "O8": -1.23, "O9": -1.24, "H1": 0.41, "H2": 0.46, "H3": 0.08, "H4": 0.08, "H5": 0.63, "H6": 0.06, "H7": 0.12, "H8": 0.6, "H9": 0.63, "H10": 0.63, "H11": 0.45, "H12": 0.08, "H13": 0.44, "H14": 0.09, "H15": 0.07}, "mean_basin_volumes_Å3": {"Ag": 20.8, "C": 8.3, "O": 16.0, "N": 12.0, "H": 4.0, "S": 5.1}}, "structure": {"cell": {"a": 7.446, "b": 8.025, "c": 13.763, "alpha": 78.46, "beta": 73.64, "gamma": 71.24}, "sites": [["Ag", "1a", 0, 0, 0], ["Ag", "1f", 0.5, 0, 0.5], ["Ag", "2i", 0.044, 0.3315, 0.9159], ["Ag", "2i", 0.2442, 0.1223, 0.6761], ["C", "2i", 0.1716, 0.8541, 0.3183], ["C", "2i", 0.272, 0.4522, 0.4967], ["C", "2i", 0.3291, 0.3811, 0.4063], ["C", "2i", 0.3357, 0.8843, 0.3519], ["C", "2i", 0.3436, 0.7198, 0.0809], ["C", "2i", 0.3508, 0.5788, 0.6253], ["C", "2i", 0.4029, 0.508, 0.531], ["C", "2i", 0.4519, 0.3524, 0.9012], ["C", "2i", 0.4816, 0.634, 0.6551], ["O", "2i", 0.0179, 0.2465, 0.3433], ["O", "2i", 0.0623, 0.4388, 0.7176], ["O", "2i", 0.1233, 0.641, 0.8051], ["O", "2i", 0.2331, 0.9108, 0.8391], ["O", "2i", 0.2574, 0.6021, 0.0878], ["O", "2i", 0.2745, 0.8828, 0.0626], ["O", "2i", 0.3014, 0.9204, 0.4413], ["O", "2i", 0.3827, 0.2461, 0.1485], ["O", "2i", 0.4939, 0.8702, 0.2852], ["N", "2i", 0.0172, 0.1116, 0.6081], ["N", "2i", 0.3387, 0.2236, 0.9332], ["H", "2i", 0.0072, 0.1937, 0.5419], ["H", "2i", 0.052, 0.987, 0.5888], ["H", "2i", 0.1258, 0.4645, 0.5433], ["H", "2i", 0.1566, 0.9393, 0.2468], ["H", "2i", 0.1878, 0.8153, 0.8285], ["H", "2i", 0.2159, 0.7175, 0.301], ["H", "2i", 0.2278, 0.3383, 0.3808], ["H", "2i", 0.2861, 0.2172, 0.2077], ["H", "2i", 0.3681, 0.8558, 0.846], ["H", "2i", 0.3376, 0.3755, 0.1318], ["H", "2i", 0.3413, 0.1704, 1.0067], ["H", "2i", 0.375, 0.4697, 0.9404], ["H", "2i", 0.4052, 0.1225, 0.8894], ["H", "2i", 0.441, 0.6878, 0.7266], ["H", "2i", 0.4648, 0.3948, 0.8197], ["S", "2i", 0.1123, 0.6048, 0.7068]], "relaxed_in": "r²SCAN+rVV10", "starting_structure": "a measured one from the Crystallography Open Database"}, "ground_state": {"method": "r²SCAN+rVV10", "program": "our DFT code", "energy_above_hull_meV_per_atom": 190, "magnetic_order": "none"}, "notes_on_the_results": {"notes": ["The remaining notes are on the crystal's structure and ground state.", "Its volume ends 5% smaller than in the measured structure from which it began."]}, "run_times": {"this_property": ["Our DFT code, r²SCAN+rVV10 single point with Bader charges (78 atoms, 75 k-points): 65 s on 16 vCPUs (AMD EPYC)."]}}